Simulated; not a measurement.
{"formula": "AgIn(SO4)2", "space_group": "C2/m", "property": "point defect", "of": {"defect": "Sn on In's site"}, "method": {"name": "HSE06 supercell at one k-point, with the atoms held where r²SCAN left them after a search in PBEsol, and corrected for its size", "program": "VASP 6.6.1, with our DFT code for the band gap and the permittivities, and pydefect 0.10.1 for the correction"}, "notes": ["Charges from +1 to −1 were calculated, in a supercell of 96 atoms whose images lie 11.1 Å apart. There, at one mean-value k-point, away from Γ, VASP relaxed eleven defect structures with PBEsol, and then, with r²SCAN, the best at each charge that the defect held. A relaxation stops, often at its first step in the second functional, once it is predicted to gain under 4 meV more in the first or 8 meV in the second, and that gain is counted. One that runs out of steps may have up to 50 meV left. The size correction (after Kumagai and Oba) uses a static permittivity of 5.7 to 12.8 by axis.", "Only the nearest neighbours are listed, so longer bonds may be left out.", "The remaining notes are on the crystal's structure and ground state.", "r²SCAN puts Cu's and Ag's filled d levels too high, so such a compound's gap is typically 0.8 to 1.5 eV too narrow, and can close."], "caution": "Some of these results are doubtful; see the notes after them.", "values": {"host_band_gap_eV": 4.31, "stable_charges": [1, -1], "transition_levels": [{"charges": "+1/-1", "above_valence_band_eV": 2.49, "below_conduction_band_eV": 1.82}]}, "structure": {"cell": {"a": 8.226, "b": 5.336, "c": 7.407, "beta": 89.82}, "sites": [["Ag", "2a", 0, 0, 0], ["In", "2c", 0, 0, 0.5], ["S", "4i", 0.359, 0, 0.2761], ["O", "4i", 0.2519, 0, 0.4375], ["O", "4i", 0.2747, 0, 0.1057], ["O", "8j", 0.0336, 0.2733, 0.711]], "relaxed_in": "r²SCAN", "starting_structure": "a calculated one, made by putting other elements into a structure from the Materials Project or the Crystallography Open Database and relaxing it with the learned potential PET-OMat"}, "ground_state": {"method": "r²SCAN", "program": "our DFT code", "energy_above_hull_meV_per_atom": 4, "magnetic_order": "none"}, "notes_on_the_results": {"notes": ["VASP then ran HSE06 on three of the defect's structures and on the perfect cell, with the atoms held. Those are the states that were stable in r²SCAN or might become so, and the hybrid hasn't tested any other charge. The valence-band top is the perfect cell's highest level, moved by r²SCAN's step from its k-point to the true top, and the gap of 4.3 eV is HSE06's by our DFT code.", "As the Fermi level rises through the gap, the defect's charge goes from +1 to −1. (+1/−1) lies 2.49 eV above the valence-band top and 1.82 eV below the conduction-band bottom. It takes more than one electron at once (negative U), and there the charge 0 lies 0.42 eV higher.", "Counting from the valence-band top, the study from r²SCAN's energies, in the same gap, has (+1/−1) at 2.48 eV.", "At a charge of +1, it has 6 O at 2.06 Å, where In had 6 O at 2.12 to 2.16 Å. At a charge of −1, it has 6 O at 2.36 to 2.48 Å, where In had 6 O at 2.12 to 2.16 Å.", "HSE06 often makes so wide a gap too narrow, by a few tenths of an eV or, in the widest, by over 2 eV, so levels may lie further from one edge or both than is given, and one just inside the true gap may be missed."], "on_the_method": {"known_error": "Twenty donors' levels were 0.13 eV from measured ones on average, but the eight deeper than 0.1 eV were 0.3 off and the worst 1.2."}}, "run_times": {"this_property": ["Our DFT code, r²SCAN single point (12 atoms, 63 k-points): 12 s on 4 vCPUs (Intel Xeon).", "Our DFT code, HSE06 single point with band energies (12 atoms, 63 k-points, bands at 2 k-points): 64 s on 16 vCPUs (Intel Xeon).", "Our DFT code, r²SCAN single point with band energies (12 atoms, 147 k-points, bands at 4 k-points): 20 s on 4 vCPUs (Intel Xeon).", "Our DFT code, r²SCAN DFPT Γ-point phonons, permittivity and Born charges with their ground state (12 atoms, 63 k-points, further k-points of its own for the field's response): 27 s on 16 vCPUs (AMD EPYC).", "pydefect, finite-size charge corrections, 12 runs: 2 to 4 s each on 4 vCPUs (AMD EPYC), summing to 35 s.", "Its runs, timed or not, include those on the perfect crystal, and the semilocal search for the defect's structures."]}}